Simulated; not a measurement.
{"formula": "Ag7RhF12", "space_group": "R-3", "property": "relaxed structure and formation energy", "method": {"name": "r²SCAN", "program": "dft", "known_error": "On oxides and halides in our tests, it missed measured formation enthalpies by 0.07 eV per atom and volumes by 1% on average. Its competing phases and elements may have used any of our builds. Put on one zero, their energies agreed within 0.13 meV per atom in nine of ten, but about one magnetic run in fifty ended in another state."}, "notes": ["A learned potential took the relaxation's first steps, and DFT finished it. No distortion of lower symmetry was looked for, except any that an order of spins or orbitals brings, so the crystal may be unstable against one.", "The hull is built from a list of measured and predicted phases of these elements, in the same method. Most of those were relaxed by a learned potential and then loosely by DFT, which in a few left the potential's cell as it was.", "In our tests the cohesive energies of 22 transition metals missed by 0.4 eV per atom on average, and a compound carries its elements' errors in proportion.", "The states at the Fermi level are averaged over about 0.1 eV.", "A label such as Ag1 counts that element's sites, in the structure's order.", "The formation energy is relative to fcc Ag, fcc Rh and F₂ molecules.", "Our list of phases has no other structure of this formula, so none was compared.", "Without a U, r²SCAN can turn an insulating oxide or halide with moments into a metal.", "r²SCAN can give a metal moments that are too large, or that the real one lacks, and can choose the wrong order."], "caution": "Some of these results are doubtful; see the notes after them.", "structure": {"cell": {"a": 12.58, "c": 6.51}, "sites": [["Ag", "3a", 0, 0, 0], ["Ag", "18f", -0.0044, 0.4281, 0.1776], ["Rh", "3b", 0, 0, 0.5], ["F", "18f", 0.0116, 0.1293, 0.6831], ["F", "18f", 0.0477, 0.4284, 0.78]], "relaxed_in": "r²SCAN", "before_relaxation": {"source": "a calculated one from the Alexandria database", "space_group": "R-3", "cell": {"a": 12.998, "c": 6.615}, "sites": [["Ag", "3a", 0, 0, 0], ["Ag", "18f", 0.001, 0.4302, 0.1785], ["Rh", "3b", 0, 0, 0.5], ["F", "18f", 0.0021, 0.1221, 0.6831], ["F", "18f", 0.0364, 0.4268, 0.7633]]}}, "values": {"formation_energy_eV_per_atom": -1.301, "energy_above_hull_meV_per_atom": 70, "cohesive_energy_eV_per_atom": 3.1, "band_gap_eV": 0.0, "states_at_fermi_level_per_eV_per_atom": 0.41, "unenhanced_sommerfeld_coefficient_mJ_per_K2_per_mol_of_atoms": 0.96, "density_g_per_cm3": 6.06, "volume_Å3_per_atom": 14.87, "magnetic_order": "ferromagnetic", "kind_of_order_is_decided_in_this_method": true, "net_moment_μB_per_formula_unit": 2.0, "dimensions_of_bonding": 3, "is_polar": false, "nearest_neighbours_Å": {"Rh–F": 1.96, "Ag–F": 2.15}, "neighbours": {"Ag1": "6 F at 2.59 Å", "Ag2": "6 F at 2.15 to 2.67 Å and 3 Ag (1 at 2.90 and 2 at 3.03 Å)", "Rh": "6 F at 1.96 Å [RhF₆ octahedron, angles 87 to 93°]", "F1": "1 Rh at 1.96 Å and 3 Ag (1 at 2.53, 1 at 2.54 and 1 at 2.59 Å)", "F2": "4 Ag (3 at 2.15 to 2.35 and 1 at 2.67 Å)"}, "shortest_distances_of_other_pairs_Å": {"Ag–Rh": 3.26}, "lowest_mixture_of_other_formulas": [{"formula": "Ag6RhF12", "space_group": "R-3", "share_of_atoms": 0.633, "formation_energy_eV_per_atom": -1.413, "structure_is_from": "Alexandria"}, {"formula": "AgF", "space_group": "P6_3/mmc", "share_of_atoms": 0.2, "formation_energy_eV_per_atom": -1.159, "structure_is_from": "our own calculations"}, {"formula": "Ag3RhF6", "space_group": "P2_1/c", "share_of_atoms": 0.167, "formation_energy_eV_per_atom": -1.463, "structure_is_by_analogy": true}], "energy_above_that_mixture_meV_per_atom": 70}, "notes_on_the_results": {"notes": ["Through its 6 F, Ag1 shares faces with 2 Rh, and corners with 12 Ag (Ag–F–Ag 97 to 149°). Through its 6 F, Ag2 shares faces with 2 Ag, an edge with 1 Ag, and corners with 8 Ag (Ag–F–Ag 97 to 149°) and 2 Rh. Through its 6 F, Rh shares faces with 2 Ag, and corners with 12 Ag.", "The AgF in the mixture lies 20 meV per atom below a measured form, which is in space group Fm-3m (COD 9008598).", "The Rh ions lie on a symmetry axis and, by a rough count from the net moment, may have their d level partly filled, and no run started from a Jahn–Teller distortion that alternates from ion to ion. So r²SCAN could have missed a gap that needs such a distortion, or an order of the orbitals or charges."]}, "run_times": {"relaxation_and_ground_state": ["The learned potential PET-MAD, first guess at the structure, which DFT may not use (20 atoms): 19 s on 4 vCPUs (AMD EPYC).", "r²SCAN single point, 2 runs (20 atoms): 14 s (112 k-points, light settings) and 23 s (32 k-points, spin-polarised) on 4 vCPUs (AMD EPYC).", "r²SCAN single point, 10 runs (spin-polarised, light settings): from 8 s (20 atoms, 112 k-points) to 37 s (40 atoms, 54 k-points) on 16 vCPUs (AMD EPYC), summing to 3.2 min.", "r²SCAN relaxation, 3 runs (20 atoms): from 27 s (320 k-points, spin-polarised, 2 steps) to 43 s (135 k-points, spin-polarised, 9 steps) on 16 vCPUs (AMD EPYC), summing to 1.7 min.", "r²SCAN single point with band energies, 2 runs (20 atoms, 320 k-points, spin-polarised): 36 s (bands at 13 k-points) and 58 s (bands at 168 k-points) on 16 vCPUs (AMD EPYC).", "Together these used 1.8 vCPU-hours."]}}